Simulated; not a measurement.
{"formula": "MgRuCl6", "space_group": "P-31m", "property": "band gap", "method": {"name": "HSE06, without phonons or spin–orbit coupling", "program": "dft", "known_error": "In our one test on a magnet of a 4d or 5d metal HSE06's gap was about 2 eV wider than the measured one, and in 44 magnetic insulators of 3d metals it missed by 0.7 eV on average."}, "notes": ["Whether the gap is direct is judged in the zone of the magnetic cell, which is twice as large as the crystal's primitive cell and folds its bands.", "The remaining notes are on the crystal's structure and ground state.", "r²SCAN+rVV10 can choose the wrong magnetic order, or give one to a crystal that really has none."], "caution": "The crystal's structure or ground state is in some doubt; see the notes after the results.", "values": {"band_gap_eV": 1.86, "gap_type": "indirect, but nearly direct", "least_direct_gap_eV": 1.88}, "structure": {"cell": {"a": 6.088, "c": 6.05}, "sites": [["Mg", "1a", 0, 0, 0], ["Ru", "1b", 0, 0, 0.5], ["Cl", "6k", 0.3083, 0, 0.2691]], "relaxed_in": "r²SCAN+rVV10", "starting_structure": "a calculated one from the Alexandria database"}, "ground_state": {"method": "r²SCAN+rVV10", "program": "dft", "energy_above_hull_meV_per_atom": 48, "band_gap_eV": 0.54, "magnetic_order": "antiferromagnetic"}, "notes_on_the_results": {"notes": ["The remaining notes are on the crystal's structure and ground state.", "The crystal's relaxation began in space group C2/m with 8 atoms in the primitive cell, and ended within 0.03 Å of the higher symmetry of space group P-31m.", "The ground state leaves out spin–orbit coupling, which is strong on Ru, and can change or remove the moments, and with them the order and any gap."]}, "run_times": {"this_property": ["HSE06 single point with band energies (16 atoms, 24 k-points, bands at 4 k-points, spin-polarised): 74 s on 16 vCPUs (Intel Xeon)."]}}